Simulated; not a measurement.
{"formula": "Lu2WO6", "space_group": "C2/c", "property": "Bader charges", "method": {"name": "r²SCAN, with Bader's analysis of the density", "program": "our DFT code", "known_error": "In our tests on over 100 crystals, our DFT code's and VASP's mean charges of an element differed by 0.01 e in the median, and by about 0.3 e at most, in perchlorates, where our DFT code's match a calculation with all the electrons."}, "notes": ["Sites are numbered by element in the order of the structure's list, and are given only where an element's atoms differ by 0.05 e or more.", "A Bader charge is not an oxidation state: in a salt it's usually smaller, and in an alloy it also counts how the atoms share the space.", "Our own script averages the atoms' charges, and gives any maximum of the density on a bond between two like atoms of a non-metal or metalloid to those atoms.", "The values leave out spin–orbit coupling.", "The remaining notes are on the crystal's structure and ground state.", "The gap in r²SCAN is typically 20 to 30% too narrow, by our tests."], "caution": "The crystal's structure or ground state is in some doubt; see the notes after the results.", "structure": {"cell": {"a": 16.077, "b": 10.866, "c": 5.262, "beta": 107.94}, "sites": [["Lu", "4e", 0, 0.1043, 0.25], ["Lu", "4e", 0, 0.6359, 0.25], ["Lu", "8f", 0.1688, 0.1154, 0.8791], ["W", "8f", 0.1541, 0.3562, 0.4334], ["O", "8f", 0.0788, 0.4685, 0.4839], ["O", "8f", 0.0737, 0.2345, 0.5743], ["O", "8f", 0.0913, 0.0193, 0.0785], ["O", "8f", 0.1044, 0.2811, 0.1131], ["O", "8f", 0.237, 0.4508, 0.3608], ["O", "8f", 0.2314, 0.2932, 0.7412]], "relaxed_in": "r²SCAN", "starting_structure": "a calculated one from the Alexandria database"}, "values": {"mean_charges_e": {"Lu": 2.26, "W": 3.07, "O": -1.26}, "charges_of_unlike_sites_e": {"Lu1": 2.22, "Lu2": 2.28, "Lu3": 2.26, "O1": -1.17, "O2": -1.39, "O3": -1.41, "O4": -1.2, "O5": -1.19, "O6": -1.22}, "mean_basin_volumes_Å3": {"Lu": 11.6, "W": 9.4, "O": 12.8}}, "ground_state": {"method": "r²SCAN", "program": "our DFT code", "energy_above_hull_meV_per_atom": 23, "magnetic_order": "none"}, "notes_on_the_results": {"notes": ["The remaining notes are on the crystal's structure and ground state.", "The crystal lies 23 meV per atom above another structure of this formula, a measured one (COD 7712111) in space group P2/c."]}, "run_times": {"this_property": ["Our DFT code, r²SCAN single point with Bader charges (36 atoms, 105 k-points): 37 s on 16 vCPUs (AMD EPYC)."]}}